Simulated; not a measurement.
{"formula": "Zr4VZn3", "space_group": "P4/mmm", "property": "Bader charges", "method": {"name": "r²SCAN, with Bader's analysis of the density", "program": "our DFT code", "known_error": "In our tests on over 100 crystals, our DFT code's and VASP's mean charges of an element differed by 0.01 e in the median, and by about 0.3 e at most, in perchlorates, where our DFT code's match a calculation with all the electrons."}, "notes": ["Sites are numbered by element in the order of the structure's list, and are given only where an element's atoms differ by 0.05 e or more.", "A Bader charge is not an oxidation state: in a salt it's usually smaller, and in an alloy it also counts how the atoms share the space.", "Our own script averages the atoms' charges, and gives any maximum of the density on a bond between two like atoms of a non-metal or metalloid to those atoms.", "Electrons between the atoms, as in an electride, count as an atom's unless the density has a maximum there.", "The remaining notes are on the crystal's structure and ground state.", "r²SCAN can give a metal moments that are too large, or that the real one lacks, and can choose the wrong order."], "values": {"mean_charges_e": {"Zr": 1.02, "V": -0.68, "Zn": -1.13}, "charges_of_unlike_sites_e": {"Zr1": 0.93, "Zr2": 1.1}, "mean_basin_volumes_Å3": {"Zr": 17.2, "V": 20.0, "Zn": 20.2}}, "structure": {"cell": {"a": 3.346, "c": 13.336}, "sites": [["Zr", "2g", 0, 0, 0.1277], ["Zr", "2g", 0, 0, 0.3762], ["V", "1c", 0.5, 0.5, 0], ["Zn", "1d", 0.5, 0.5, 0.5], ["Zn", "2h", 0.5, 0.5, 0.2517]], "relaxed_in": "r²SCAN", "starting_structure": "a calculated one from the Alexandria database"}, "ground_state": {"method": "r²SCAN", "program": "our DFT code", "energy_above_hull_meV_per_atom": 0, "magnetic_order": "antiferromagnetic"}, "run_times": {"this_property": ["Our DFT code, r²SCAN single point with Bader charges (16 atoms, 512 k-points, spin-polarised): 36 s on 16 vCPUs (AMD EPYC)."]}}